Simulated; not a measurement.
{"material": "Pt(111) on SiO₂(0001) (quartz structure)", "family": "metal films on oxides and halides", "design": {"metal": "Pt(111)", "substrate": "SiO2(0001)"}, "interface": "Pt(111) on SiO₂(0001) (quartz structure)", "metal_structure": "fcc", "model": "A clean film on a clean face, at 0 K. It is strained to a common cell with at least six of its atoms to a layer, and never to a smaller one or a multiple of that, even where the two lattices match, so it usually meets the face at many different sites. The work of adhesion is the work to part them, or twice the metal's surface energy if that is less. The contact angle follows from it by the Young–Dupré equation.", "method": "r²SCAN+rVV10 with PAW, in the DFT code. The learned potential PET-MAD searched for the face's reconstruction and the film's placing, and DFT relaxed the lowest that it found, with the ceramic's lower half held and the film's outer layers rigid. There is no dipole correction. The metal's surface energy is for the film's own strain, by r²SCAN+rVV10, with its own PAW datasets and a smooth cutoff centred on 570 eV. The crystal was strained in the plane as the film is, and its planes' spacing was relaxed. A slab of eight such planes, with one cell in the plane and so no room to reconstruct, was relaxed, and counted from that crystal. With no strain that method gives 2.08 J/m², against 2.10 at 450 eV in the DFT code. Each material's crystal and the ceramic's surface energy were calculated once beforehand, and aren't among this design's timed runs. The crystals are from the DFT code, and a surface energy whose method isn't given above is from the DFT code.", "check_against_measurements": {"summary": "The work of adhesion was compared with published wetting, mostly read at second hand (Harding 1970, Ogino 1973, Li 1992, Gladkikh 2015, and others). Nearly all is of liquid drops, whose works were divided by 0.78, the median ratio of the liquids' measured tensions to the calculated surface energies. On 46 pairs, changes were 0.73 J/m² off, against 0.84 for predicting none, but changes of substrate alone were no better than predicting none, and Fe, Co and Ni on silica came out about 1 J/m² too low. So the least change is supported only for a change of metal. A single contact angle, fitted to all pairs, does better, at 0.60. Pairs that reacted in the laboratory were left out, though some are allowed here, such as Ti on MgO. The angle was not scored, and the height and the barrier are unchecked. Three pairs that were found later, on Y₂O₃ and BaTiO₃, were missed by 0.4 to 0.6 J/m², and leave those figures nearly as they are. Only 16 of the listed crystals were compared, so the rest are unchecked, as are films of Sb, Bi and compounds.", "properties": {"work of adhesion": {"bar": "missed, with an error in a change of 0.73 J/m² where at most 0.45 was allowed, and 73% of signs right where 80% were needed", "least_change_taken_as_resolved": "0.8 J/m²"}}, "failed": {"a work of adhesion's change between two substrates": "an error in a change of 0.68 J/m², against a bar of 0.45 and 0.60 for predicting no change"}}, "caution": "Some of these results are doubtful; see the notes after them.", "work_of_adhesion_J_per_m2": 0.4, "work_to_part_J_per_m2": 0.4, "work_to_part_before_sides_relax_J_per_m2": 0.4, "work_to_part_by_PET_MAD_J_per_m2": 0.08, "given_back_as_sides_relax_J_per_m2": {"film": 0.0, "ceramic": 0.0}, "contact_angle_degrees": 142, "metal_surface_energy_J_per_m2": 1.88, "ceramic_surface_energy_mean_of_both_faces_J_per_m2": 0.79, "first_layer_above_highest_ceramic_atom_angstrom": 3.08, "first_layer_to_nearest_ceramic_atom": {"Pt–O": {"least_angstrom": 3.16, "mean_angstrom": 3.37, "film_atoms": 13, "film_atoms_near_the_least": 11, "near_means_within_angstrom": 0.35}, "Pt–Si": {"least_angstrom": 3.77, "mean_angstrom": 3.98, "film_atoms": 13, "film_atoms_near_the_least": 11, "near_means_within_angstrom": 0.35}}, "in_the_top_angstrom_of_a_cell_of_the_bare_face": "3 O and 2 Si", "area_angstrom2": 82.3, "film_principal_strains": [-0.0263, -0.0263], "angle_as_laid_between_film_shortest_in_plane_bond_and_face_shortest_repeat_degrees": 13.9, "k_mesh": [3, 3, 1], "electron_barrier_with_HSE06_edges_eV": 3.5, "ceramic_HSE06_gap_on_its_mesh_eV": 7.91, "barrier_range_over_the_middle_atoms_eV": 0.11, "barrier_definition": "The bulk's HSE06 conduction edge, lined up on the electrostatic potential at the slab's middle atoms, less the slab's r²SCAN+rVV10 Fermi level. The range is the span of those atoms' line-ups. That span is between single sites of a thin, relaxed slab, and isn't the mean's error. In 173 test designs the innermost atoms alone moved the mean by at most about 0.25 eV.", "structure_relaxed_by_PET_MAD": {"cell_angstrom": [[-4.873, 8.44, 0.0], [-9.746, 0.0, 0.0], [0.0, 0.0, 34.799]], "elements": ["O", "O", "O", "O", "Si", "Si", "Si", "Si", "O", "O", "O", "O", "O", "O", "O", "O", "Si", "Si", "Si", "Si", "O", "O", "O", "O", "O", "O", "O", "O", "Si", "Si", "Si", "Si", "O", "O", "O", "O", "O", "O", "O", "O", "Si", "Si", "Si", "Si", "O", "O", "O", "O", "O", "O", "O", "O", "Si", "Si", "Si", "Si", "O", "O", "O", "O", "O", "O", "O", "O", "Si", "Si", "Si", "Si", "O", "O", "O", "O", "O", "O", "O", "O", "Si", "Si", "Si", "Si", "O", "O", "O", "O", "O", "O", "O", "O", "Si", "Si", "Si", "Si", "O", "O", "O", "O", "O", "O", "O", "O", "Si", "Si", "Si", "Si", "O", "O", "O", "O", "Pt", "Pt", "Pt", "Pt", "Pt", "Pt", "Pt", "Pt", "Pt", "Pt", "Pt", "Pt", "Pt", "Pt", "Pt", "Pt", "Pt", "Pt", "Pt", "Pt", "Pt", "Pt", "Pt", "Pt", "Pt", "Pt", "Pt", "Pt", "Pt", "Pt", "Pt", "Pt", "Pt", "Pt", "Pt", "Pt", "Pt", "Pt", "Pt", "Pt", "Pt", "Pt", "Pt", "Pt", "Pt", "Pt", "Pt", "Pt", "Pt", "Pt", "Pt", "Pt"], "positions_angstrom": [[-5.462, 6.507, 5.584], [-10.335, 6.507, 5.584], [-3.026, 2.287, 5.584], [-7.899, 2.287, 5.584], [-6.052, 7.893, 6.124], [-10.925, 7.893, 6.124], [-3.616, 3.673, 6.124], [-8.488, 3.673, 6.124], [-5.089, 0.677, 5.731], [-9.962, 0.677, 5.731], [-7.525, 4.896, 5.731], [-12.398, 4.896, 5.731], [-7.515, 8.159, 5.5], [-12.387, 8.159, 5.5], [-5.078, 3.939, 5.5], [-9.951, 3.939, 5.5], [-3.554, 0.877, 6.151], [-8.427, 0.877, 6.151], [-5.991, 5.097, 6.151], [-10.864, 5.097, 6.151], [-3.76, 3.557, 7.738], [-8.633, 3.557, 7.738], [-6.196, 7.777, 7.738], [-11.069, 7.777, 7.738], [-3.422, 0.825, 7.778], [-8.295, 0.825, 7.778], [-5.859, 5.045, 7.778], [-10.732, 5.045, 7.778], [-7.375, 8.308, 8.711], [-12.248, 8.308, 8.711], [-4.939, 4.088, 8.711], [-9.812, 4.088, 8.711], [-5.902, 2.926, 9.27], [-10.775, 2.926, 9.27], [-8.338, 7.146, 9.27], [-13.211, 7.146, 9.27], [-1.797, 0.557, 9.984], [-6.67, 0.557, 9.984], [-4.233, 4.777, 9.984], [-9.106, 4.777, 9.984], [-1.138, 1.922, 10.525], [-6.011, 1.922, 10.525], [-3.574, 6.142, 10.525], [-8.447, 6.142, 10.525], [-4.532, 1.703, 11.128], [-9.405, 1.703, 11.128], [-6.968, 5.923, 11.128], [-11.841, 5.923, 11.128], [-2.087, 2.487, 11.708], [-6.96, 2.487, 11.708], [-4.524, 6.707, 11.708], [-9.397, 6.707, 11.708], [-3.567, 2.261, 12.306], [-8.44, 2.261, 12.306], [-6.004, 6.481, 12.306], [-10.876, 6.481, 12.306], [-4.062, 3.662, 12.941], [-8.934, 3.661, 12.942], [-6.509, 7.876, 12.943], [-11.376, 7.878, 12.945], [-3.555, 1.142, 13.483], [-8.428, 1.14, 13.481], [-5.99, 5.36, 13.481], [-10.861, 5.362, 13.483], [-7.491, 8.429, 14.102], [-12.362, 8.429, 14.101], [-5.05, 4.209, 14.097], [-9.92, 4.211, 14.099], [-5.894, 2.957, 14.662], [-10.768, 2.962, 14.665], [-8.343, 7.189, 14.682], [-13.208, 7.181, 14.675], [-1.816, 0.599, 15.365], [-6.702, 0.604, 15.373], [-4.262, 4.82, 15.37], [-9.129, 4.822, 15.37], [-1.281, 2.005, 15.925], [-6.158, 2.009, 15.928], [-3.728, 6.224, 15.935], [-8.603, 6.228, 15.94], [-4.885, 1.667, 16.882], [-9.747, 1.671, 16.874], [-7.33, 5.9, 16.899], [-12.201, 5.887, 16.892], [-2.326, 2.757, 16.914], [-7.192, 2.78, 16.916], [-4.772, 6.978, 16.925], [-9.653, 6.97, 16.933], [-4.776, 1.591, 18.501], [-9.634, 1.592, 18.492], [-7.21, 5.825, 18.517], [-12.088, 5.802, 18.51], [-6.231, 1.82, 19.168], [-1.347, 1.8, 19.159], [-8.665, 6.041, 19.191], [-3.799, 6.026, 19.178], [-4.193, 0.165, 18.952], [-9.036, 0.168, 18.938], [-6.616, 4.398, 18.957], [-11.49, 4.377, 18.947], [-9.636, 7.159, 18.539], [-4.75, 7.166, 18.532], [-7.186, 2.957, 18.524], [-2.312, 2.932, 18.522], [-8.687, 2.767, 19.062], [-3.809, 2.75, 19.071], [-11.132, 6.966, 19.089], [-6.248, 6.991, 19.084], [-21.561, 13.294, 22.253], [-19.688, 11.348, 22.249], [-17.817, 9.406, 22.246], [-20.815, 15.897, 22.254], [-18.939, 13.947, 22.256], [-24.185, 12.65, 22.255], [-22.315, 10.699, 22.26], [-20.44, 8.755, 22.249], [-23.434, 15.247, 22.263], [-17.065, 12.003, 22.255], [-24.943, 10.057, 22.262], [-27.937, 16.546, 22.251], [-26.059, 14.598, 22.261], [-21.511, 14.7, 24.661], [-19.635, 12.755, 24.655], [-17.763, 10.805, 24.66], [-15.89, 8.855, 24.659], [-18.887, 15.351, 24.661], [-24.135, 14.051, 24.666], [-22.261, 12.104, 24.662], [-20.386, 10.158, 24.661], [-23.386, 16.648, 24.657], [-26.757, 13.404, 24.661], [-24.884, 11.454, 24.665], [-23.01, 9.507, 24.663], [-26.009, 16.003, 24.662], [-21.419, 16.09, 27.032], [-19.545, 14.142, 27.032], [-17.671, 12.194, 27.032], [-15.797, 10.247, 27.032], [-13.922, 8.299, 27.032], [-24.043, 15.44, 27.032], [-22.169, 13.493, 27.032], [-20.295, 11.545, 27.032], [-18.42, 9.598, 27.032], [-26.667, 14.791, 27.032], [-24.792, 12.844, 27.032], [-22.918, 10.896, 27.032], [-21.044, 8.948, 27.032], [-20.669, 13.06, 29.299], [-18.795, 11.112, 29.299], [-16.921, 9.165, 29.299], [-19.92, 15.657, 29.299], [-18.046, 13.709, 29.299], [-23.293, 12.411, 29.299], [-21.419, 10.463, 29.299], [-19.545, 8.516, 29.299], [-22.544, 15.008, 29.299], [-16.171, 11.762, 29.299], [-24.043, 9.814, 29.299], [-27.042, 16.306, 29.299], [-25.167, 14.358, 29.299]]}, "structure_relaxed_by_DFT": {"cell_angstrom": [[-4.873, 8.44, 0.0], [-9.746, 0.0, 0.0], [0.0, 0.0, 34.799]], "elements": ["O", "O", "O", "O", "Si", "Si", "Si", "Si", "O", "O", "O", "O", "O", "O", "O", "O", "Si", "Si", "Si", "Si", "O", "O", "O", "O", "O", "O", "O", "O", "Si", "Si", "Si", "Si", "O", "O", "O", "O", "O", "O", "O", "O", "Si", "Si", "Si", "Si", "O", "O", "O", "O", "O", "O", "O", "O", "Si", "Si", "Si", "Si", "O", "O", "O", "O", "O", "O", "O", "O", "Si", "Si", "Si", "Si", "O", "O", "O", "O", "O", "O", "O", "O", "Si", "Si", "Si", "Si", "O", "O", "O", "O", "O", "O", "O", "O", "Si", "Si", "Si", "Si", "O", "O", "O", "O", "O", "O", "O", "O", "Si", "Si", "Si", "Si", "O", "O", "O", "O", "Pt", "Pt", "Pt", "Pt", "Pt", "Pt", "Pt", "Pt", "Pt", "Pt", "Pt", "Pt", "Pt", "Pt", "Pt", "Pt", "Pt", "Pt", "Pt", "Pt", "Pt", "Pt", "Pt", "Pt", "Pt", "Pt", "Pt", "Pt", "Pt", "Pt", "Pt", "Pt", "Pt", "Pt", "Pt", "Pt", "Pt", "Pt", "Pt", "Pt", "Pt", "Pt", "Pt", "Pt", "Pt", "Pt", "Pt", "Pt", "Pt", "Pt", "Pt", "Pt"], "positions_angstrom": [[-5.462, 6.507, 5.584], [-10.335, 6.507, 5.584], [-3.026, 2.287, 5.584], [-7.899, 2.287, 5.584], [-6.052, 7.893, 6.124], [-10.925, 7.893, 6.124], [-3.616, 3.673, 6.124], [-8.488, 3.673, 6.124], [-5.089, 0.677, 5.731], [-9.962, 0.677, 5.731], [-7.525, 4.896, 5.731], [-12.398, 4.896, 5.731], [-7.515, 8.159, 5.5], [-12.387, 8.159, 5.5], [-5.078, 3.939, 5.5], [-9.951, 3.939, 5.5], [-3.554, 0.877, 6.151], [-8.427, 0.877, 6.151], [-5.991, 5.097, 6.151], [-10.864, 5.097, 6.151], [-3.76, 3.557, 7.738], [-8.633, 3.557, 7.738], [-6.196, 7.777, 7.738], [-11.069, 7.777, 7.738], [-3.422, 0.825, 7.778], [-8.295, 0.825, 7.778], [-5.859, 5.045, 7.778], [-10.732, 5.045, 7.778], [-7.375, 8.308, 8.711], [-12.248, 8.308, 8.711], [-4.939, 4.088, 8.711], [-9.812, 4.088, 8.711], [-5.902, 2.926, 9.27], [-10.775, 2.926, 9.27], [-8.338, 7.146, 9.27], [-13.211, 7.146, 9.27], [-1.797, 0.557, 9.984], [-6.67, 0.557, 9.984], [-4.233, 4.777, 9.984], [-9.106, 4.777, 9.984], [-1.138, 1.922, 10.525], [-6.011, 1.922, 10.525], [-3.574, 6.142, 10.525], [-8.447, 6.142, 10.525], [-4.532, 1.703, 11.128], [-9.405, 1.703, 11.128], [-6.968, 5.923, 11.128], [-11.841, 5.923, 11.128], [-2.087, 2.487, 11.708], [-6.96, 2.487, 11.708], [-4.524, 6.707, 11.708], [-9.397, 6.707, 11.708], [-3.567, 2.261, 12.306], [-8.44, 2.261, 12.306], [-6.004, 6.481, 12.306], [-10.876, 6.481, 12.306], [-4.059, 3.67, 12.924], [-8.93, 3.67, 12.926], [-6.502, 7.886, 12.927], [-11.372, 7.886, 12.931], [-3.561, 1.139, 13.476], [-8.436, 1.136, 13.474], [-5.997, 5.358, 13.475], [-10.868, 5.357, 13.475], [-7.496, 8.42, 14.088], [-12.37, 8.419, 14.09], [-5.057, 4.2, 14.084], [-9.927, 4.201, 14.087], [-5.905, 2.934, 14.606], [-10.772, 2.935, 14.614], [-8.346, 7.161, 14.624], [-13.216, 7.156, 14.623], [-1.83, 0.583, 15.355], [-6.713, 0.589, 15.361], [-4.271, 4.801, 15.357], [-9.139, 4.806, 15.358], [-1.281, 1.997, 15.896], [-6.162, 2.004, 15.894], [-3.728, 6.215, 15.904], [-8.602, 6.221, 15.906], [-4.871, 1.68, 16.822], [-9.736, 1.671, 16.823], [-7.316, 5.907, 16.843], [-12.188, 5.891, 16.838], [-2.319, 2.771, 16.866], [-7.193, 2.792, 16.862], [-4.77, 6.984, 16.874], [-9.65, 6.986, 16.874], [-4.761, 1.603, 18.446], [-9.625, 1.595, 18.448], [-7.2, 5.831, 18.468], [-12.074, 5.811, 18.462], [-6.225, 1.814, 19.088], [-1.345, 1.796, 19.09], [-8.664, 6.038, 19.113], [-3.794, 6.017, 19.105], [-4.167, 0.177, 18.875], [-9.02, 0.17, 18.874], [-6.6, 4.404, 18.889], [-11.465, 4.388, 18.882], [-9.626, 7.172, 18.486], [-4.742, 7.168, 18.486], [-7.18, 2.962, 18.476], [-2.302, 2.945, 18.48], [-8.683, 2.778, 18.998], [-3.806, 2.773, 19.002], [-11.127, 6.99, 19.017], [-6.245, 7.004, 19.02], [-21.435, 13.267, 22.195], [-19.56, 11.322, 22.197], [-17.689, 9.376, 22.193], [-20.69, 15.869, 22.193], [-18.813, 13.92, 22.191], [-24.06, 12.62, 22.195], [-22.186, 10.672, 22.203], [-20.314, 8.726, 22.199], [-23.31, 15.217, 22.198], [-16.937, 11.973, 22.2], [-24.813, 10.026, 22.201], [-27.809, 16.519, 22.194], [-25.934, 14.569, 22.203], [-21.482, 14.692, 24.57], [-19.606, 12.746, 24.569], [-17.733, 10.796, 24.572], [-15.859, 8.847, 24.572], [-18.858, 15.341, 24.568], [-24.105, 14.042, 24.573], [-22.231, 12.096, 24.573], [-20.356, 10.149, 24.573], [-23.356, 16.64, 24.57], [-26.729, 13.395, 24.574], [-24.855, 11.446, 24.574], [-22.982, 9.498, 24.574], [-25.98, 15.992, 24.575], [-21.499, 16.105, 26.921], [-19.625, 14.157, 26.921], [-17.75, 12.21, 26.921], [-15.876, 10.262, 26.921], [-14.002, 8.314, 26.921], [-24.123, 15.456, 26.921], [-22.248, 13.508, 26.921], [-20.374, 11.56, 26.921], [-18.5, 9.613, 26.921], [-26.746, 14.807, 26.921], [-24.872, 12.859, 26.921], [-22.998, 10.911, 26.921], [-21.124, 8.964, 26.921], [-20.749, 13.075, 29.188], [-18.875, 11.128, 29.188], [-17.001, 9.18, 29.188], [-19.999, 15.672, 29.188], [-18.125, 13.724, 29.188], [-23.373, 12.426, 29.188], [-21.499, 10.478, 29.188], [-19.625, 8.531, 29.188], [-22.623, 15.023, 29.188], [-16.251, 11.777, 29.188], [-24.122, 9.829, 29.188], [-27.121, 16.321, 29.188], [-25.247, 14.374, 29.188]]}, "notes_on_the_results": {"warnings": ["To fit the cell, the film's area is reduced by over 5%. The metal's surface energy is that strained film's. The comparison with measurements used unstrained ones, so it doesn't test this one.", "The work to part, the contact angle and any cap on the work of adhesion are the strained film's too. A thick film or a drop would shed the strain, and its values would need a less strained cell."]}, "run_times": ["search of a film's placings with PET-MAD (160 atoms): 93 s on 16 vCPUs (AMD EPYC).", "r²SCAN+rVV10 relaxation of a slab, 5 runs (52 to 160 atoms): 55 to 346 s each on 16 vCPUs (AMD EPYC, Intel Xeon).", "r²SCAN+rVV10 relaxation of a joined cell (160 atoms): 635 s on 16 vCPUs (Intel Xeon).", "r²SCAN+rVV10 relaxation of a bare slab, 2 runs (108 atoms): 111 to 202 s each on 16 vCPUs (Intel Xeon).", "r²SCAN+rVV10 relaxation of a bare film in the DFT code, 2 runs (52 atoms): 139 to 149 s each on 16 vCPUs (AMD EPYC).", "r²SCAN+rVV10 single point of a crystal (9 atoms): 4 s on 16 vCPUs (AMD EPYC).", "HSE06 single point of a crystal (9 atoms): 8 s on 16 vCPUs (AMD EPYC).", "r²SCAN+rVV10 single point of a joined cell (160 atoms): 99 s on 16 vCPUs (AMD EPYC).", "r²SCAN+rVV10 relaxation of a metal's crystal and slab, 2 runs (8 atoms): 28 to 49 s each on 16 vCPUs (AMD EPYC, Intel Xeon)."]}